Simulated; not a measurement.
{"formula": "CuGeO3", "space_group": "P-1", "property": "effective masses", "method": {"name": "r²SCAN without spin–orbit coupling or phonons, as the bare bands' conductivity masses, averaged over each edge's carriers at 300 K", "program": "The DFT code and BoltzTraP2 26.3.1"}, "notes": ["A carrier's mass is the harmonic mean over directions.", "The distance to the next band is the least at one k-point, among the states within 0.1 eV of the edge.", "The moments are held in their order, which a real crystal may have lost at 300 K. Another order, even of nearly the same energy, can halve or double a heavy mass.", "Values are capped at 50 mₑ. A heavier mass is only rough, and the interpolation's noise can make it far too light.", "The remaining notes are on the crystal's structure and ground state.", "r²SCAN can choose the wrong magnetic order, or give one to a crystal that really has none."], "caution": "Some of these results are doubtful; see the notes after them.", "structure": {"cell": {"a": 5.106, "b": 6.295, "c": 7.36, "alpha": 86.75, "beta": 76.26, "gamma": 82.17}, "sites": [["Cu", "2i", 0.2453, 0.0926, 0.3978], ["Cu", "2i", 0.25, 0.718, 0.7668], ["Ge", "2i", 0.2035, 0.6109, 0.2874], ["Ge", "2i", 0.2739, 0.1971, 0.8952], ["O", "2i", 0.0977, 0.1444, 0.1181], ["O", "2i", 0.0977, 0.4253, 0.7885], ["O", "2i", 0.1213, 0.8061, 0.4595], ["O", "2i", 0.372, 0.3749, 0.3602], ["O", "2i", 0.3788, 1.0004, 0.725], ["O", "2i", 0.4234, 0.7063, 0.0863]], "relaxed_in": "r²SCAN", "starting_structure": "a calculated one from the Alexandria database"}, "values": {"electron_mass_mₑ": 5.1, "electron_masses_by_direction_mₑ": {"at 11° from b": 2.9, "at 17° from the normal to the bc plane": 4.2, "normal to the ab plane": "over 50"}, "electron_density_of_states_mass_mₑ": 6.5, "effective_density_of_conduction_states_at_300_K_per_cm3": 4.2e+20, "distance_to_the_next_conduction_band_of_its_spin_eV": 0.0, "hole_mass_mₑ": 19, "hole_masses_by_direction_mₑ": {"at 11° from [01−1]": 12, "at 17° from [1−1−1]": 18, "at 14° from a": 41}, "hole_density_of_states_mass_mₑ": 14, "effective_density_of_valence_states_at_300_K_per_cm3": 1.3e+21, "distance_to_the_next_valence_band_of_its_spin_eV": 0.01}, "ground_state": {"method": "r²SCAN", "program": "dft", "energy_above_hull_meV_per_atom": 62, "magnetic_order": "antiferromagnetic"}, "notes_on_the_results": {"notes": ["Electrons: 2.91 mₑ at 11° from b, 4.17 at 17° from the normal to the bc plane and 390 normal to the ab plane, with a harmonic mean of 5.12. Their density-of-states mass, with all bands and valleys, is 6.53 mₑ. At the edge's own wavevector, the next band of its spin lies 0.11 eV higher. Among the states within 0.1 eV of the edge, that vertical distance falls to zero.", "The gap of these bands, 1.32 eV, is well under HSE06's, 3.86, but HSE06 can overstate the gaps of such compounds, so either may be the nearer.", "The magnetic cell is twice as large as the crystal's primitive cell. That folds the bands, so the next band can be the same one, brought from another wavevector.", "The remaining notes are on the crystal's structure and ground state.", "Another structure of this formula, a measured one (COD 1539510) in space group Pmma, lies 25 meV per atom below the crystal.", "Without a U, the gap in r²SCAN of a compound with moments on an open d shell can be several times too narrow."], "on_the_method": {"known_error": "We have no test on magnets or on bands as narrow as its electrons' and holes', whose masses depend strongly on the functional, and whose real carriers often hop as small polarons."}}, "run_times": {"this_property": ["r²SCAN single point with band energies, 9 runs (40 atoms, 96 k-points, spin-polarised): from 52 s (bands at 2 k-points) to 3.3 min (bands at 160 k-points) on 16 vCPUs (AMD EPYC), summing to 18 min.", "BoltzTraP2, band interpolation and Boltzmann transport (40 atoms, 22 bands, 344 irreducible k-points): 12 s on 4 vCPUs (AMD EPYC).", "Together these used 4.9 vCPU-hours."]}}